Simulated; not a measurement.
{"formula": "La3Y5O12", "space_group": "P1", "property": "refractive index and optical absorption", "method": {"name": "r²SCAN by independent particles, moved to HSE06's gap, without excitons, local fields, phonons or spin–orbit coupling", "program": "dft", "known_error": "In our tests on 54 crystals with direct gaps over 1.2 eV, it missed the refractive index measured below the gap by 3% on average, while Abbe numbers were about a quarter too high, and absorption near the edge was often only half the measured."}, "notes": ["r²SCAN misplaces the f levels of La, so the transitions from or to them are unreliable.", "The remaining notes are on the crystal's structure and ground state.", "The gap in r²SCAN is typically 20 to 30% too narrow, by our tests."], "values": {"refractive_index_at_long_wavelengths": 1.92, "electronic_permittivity": 3.67, "refractive_index_at_589_nm": 1.95, "birefringence_at_long_wavelengths": 0.004, "birefringence_at_589_nm": 0.004, "abbe_number": 40, "onset_of_direct_absorption_at_1_per_μm_eV": 5.25, "onset_above_band_gap_eV": 0.21, "onset_of_direct_absorption_at_10_per_μm_eV": 6.03, "direct_absorption_at_589_nm_per_μm": 0, "efficiency_of_an_ideal_solar_cell_0.5_μm_thick_by_direct_absorption_percent": 0.0}, "structure": {"cell": {"a": 9.408, "b": 9.441, "c": 9.445, "alpha": 109.57, "beta": 109.27, "gamma": 109.32}, "sites": [["La", "1a", 0, 0, 0], ["La", "1a", 0.0273, 0.7492, 0.2207], ["La", "1a", 0.2251, 0.9698, 0.6977], ["La", "1a", 0.2866, 0.4686, 0.254], ["La", "1a", 0.5058, 0.9419, 0.4379], ["La", "1a", 0.7777, 0.4645, 0.7449], ["Y", "1a", 0.0022, 0.4958, 0.5035], ["Y", "1a", 0.2469, 0.2236, 0.4767], ["Y", "1a", 0.2548, 0.7129, 0.9662], ["Y", "1a", 0.468, 0.6835, 0.724], ["Y", "1a", 0.5, 0.4378, 0.9396], ["Y", "1a", 0.5421, 0.2554, 0.2214], ["Y", "1a", 0.7157, 0.9709, 0.1839], ["Y", "1a", 0.7513, 0.2195, 0.9732], ["Y", "1a", 0.7532, 0.7172, 0.4664], ["Y", "1a", 0.9682, 0.1847, 0.7167], ["O", "1a", 0.0151, 0.2586, 0.9928], ["O", "1a", 0.022, 0.7472, 0.9556], ["O", "1a", 0.0258, 0.4427, 0.7256], ["O", "1a", 0.2104, 0.4478, 0.4688], ["O", "1a", 0.2231, 0.2382, 0.7197], ["O", "1a", 0.2451, 0.6814, 0.1925], ["O", "1a", 0.2619, 0.7468, 0.7418], ["O", "1a", 0.2917, 0.0027, 0.4836], ["O", "1a", 0.2969, 0.2114, 0.246], ["O", "1a", 0.4805, 0.9882, 0.1924], ["O", "1a", 0.4921, 0.1882, 0.9511], ["O", "1a", 0.4953, 0.6878, 0.9842], ["O", "1a", 0.5096, 0.4567, 0.701], ["O", "1a", 0.5253, 0.4937, 0.2019], ["O", "1a", 0.5347, 0.7277, 0.5227], ["O", "1a", 0.7065, 0.9496, 0.9294], ["O", "1a", 0.7193, 0.1854, 0.7108], ["O", "1a", 0.7424, 0.4787, 0.4911], ["O", "1a", 0.7683, 0.9591, 0.4349], ["O", "1a", 0.7707, 0.4805, 0.0073], ["O", "1a", 0.798, 0.2522, 0.2419], ["O", "1a", 0.9768, 0.9456, 0.7268], ["O", "1a", 0.98, 0.9919, 0.2482], ["O", "1a", 0.9807, 0.6994, 0.435]], "relaxed_in": "r²SCAN", "starting_structure": "a guess, made by putting other elements into another crystal's structure, and relaxing or resizing it with learned potentials"}, "ground_state": {"method": "r²SCAN", "program": "dft", "energy_above_hull_meV_per_atom": 26, "magnetic_order": "none"}, "notes_on_the_results": {"notes": ["Every transition is moved up by 1.03 eV, which makes the least direct gap 5.15 eV, as in HSE06. The band gap in HSE06 is 5.03 eV, and without phonons nothing is absorbed between the two.", "The transition across r²SCAN's least direct gap, at Γ, is weak: its Kane energy 2|p|²/m is 0.45 eV, as a mean over polarisations. The first transition at that point whose mean Kane energy is 1 eV or more lies 0.09 eV higher.", "Some polarisation reaches 1 per μm at 5.18 eV, and at 5.28 eV all of them do, a spread of 0.10 eV. The first polarisation lies at 54° from a and the last at 45° from c, 79° apart.", "Up to 12 eV, the mean ε₂, smoothed, has peaks of 4.6 at 7.8 eV and 5.8 at 10.7 eV.", "The onsets share the error of HSE06's gap. In our tests on crystals other than halides to which it gave 4 to 6 eV, HSE06 missed 14 measured band gaps by 0.4 eV on average, nearly always too narrow, and 28 edges of absorption by as much, either way."]}, "run_times": {"this_property": ["HSE06 single point with band energies (40 atoms, 8 k-points, bands at 4 k-points): 58 s on 32 vCPUs (AMD EPYC).", "r²SCAN single point with independent-particle optics, 2 runs (40 atoms, 3×3×3 k-mesh): 70 s (1 k-point for the optics, 195 empty bands) and 27 min (254 empty bands) on 16 vCPUs (AMD EPYC).", "Together these used 8.1 vCPU-hours."]}}